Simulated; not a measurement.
{"formula": "Sc2NiGa8", "space_group": "P4/mmm", "property": "relaxed structure and formation energy", "method": {"name": "r²SCAN", "program": "dft", "known_error": "On alloys and other crystals with few anions or none in our tests, it missed measured formation enthalpies by 0.05 eV per atom and volumes by 1.5% on average. Its competing phases and elements may have used any of our builds. Put on one zero, their energies agreed within 0.13 meV per atom in nine of ten, but about one magnetic run in fifty ended in another state."}, "notes": ["A learned potential took the relaxation's first steps, and DFT finished it. No distortion of lower symmetry was looked for, except any that an order of spins or orbitals brings, so the crystal may be unstable against one.", "The hull is built from a list of measured and predicted phases of these elements, in the same method. Most of those were relaxed by a learned potential and then loosely by DFT, which in a few left the potential's cell as it was.", "In our tests the cohesive energies of 22 transition metals missed by 0.4 eV per atom on average, and a compound carries its elements' errors in proportion.", "The states at the Fermi level are averaged over about 0.1 eV.", "A label such as Ga1 counts that element's sites, in the structure's order.", "The formation energy is relative to hcp Sc (ferromagnetic in r²SCAN, unlike the real metal; the moments lower that metal by about 40 meV per Sc atom), ferromagnetic fcc Ni and α-Ga.", "Our list of phases has no other structure of this formula, so none was compared.", "The relaxed crystal is itself among the listed phases, one from the Materials Project."], "structure": {"cell": {"a": 4.108, "c": 10.596}, "sites": [["Sc", "2g", 0, 0, 0.3109], ["Ni", "1a", 0, 0, 0], ["Ga", "2e", 0, 0.5, 0.5], ["Ga", "2h", 0.5, 0.5, 0.3048], ["Ga", "4i", 0, 0.5, 0.1237]], "relaxed_in": "r²SCAN", "before_relaxation": {"source": "a calculated one from the Materials Project", "space_group": "P4/mmm", "cell": {"a": 4.113, "c": 10.597}, "sites": [["Sc", "2g", 0, 0, 0.3112], ["Ni", "1a", 0, 0, 0], ["Ga", "2e", 0, 0.5, 0.5], ["Ga", "2h", 0.5, 0.5, 0.3049], ["Ga", "4i", 0, 0.5, 0.1236]]}}, "values": {"formation_energy_eV_per_atom": -0.487, "energy_above_hull_meV_per_atom": 0, "cohesive_energy_eV_per_atom": 3.71, "band_gap_eV": 0.0, "states_at_fermi_level_per_eV_per_atom": 0.29, "unenhanced_sommerfeld_coefficient_mJ_per_K2_per_mol_of_atoms": 0.68, "density_g_per_cm3": 6.56, "volume_Å3_per_atom": 16.26, "magnetic_order": "none", "dimensions_of_bonding": 3, "is_polar": false, "nearest_neighbours_Å": {"Ni–Ga": 2.44, "Ga–Ga": 2.62, "Sc–Ga": 2.86}, "neighbours": {"Sc": "12 Ga (4 at 2.86, 4 at 2.87 and 4 at 2.91 Å)", "Ni": "8 Ga at 2.44 Å [cube]", "Ga1": "4 Sc at 2.87 Å and 8 Ga (4 at 2.90 and 4 at 2.92 Å) [cuboctahedron]", "Ga2": "8 Ga (4 at 2.81 and 4 at 2.92 Å) and 4 Sc at 2.91 Å [cuboctahedron]", "Ga3": "2 Ni at 2.44 Å, 7 Ga (1 at 2.62, 2 at 2.81 and 4 at 2.90 Å) and 2 Sc at 2.86 Å"}, "shortest_distances_of_other_pairs_Å": {"Sc–Ni": 3.29}, "lowest_mixture_of_other_formulas": [{"formula": "ScNiGa5", "space_group": "P4/mmm", "share_of_atoms": 0.636, "formation_energy_eV_per_atom": -0.466, "structure_is_from": "the Materials Project"}, {"formula": "ScGa3", "space_group": "Pm-3m", "share_of_atoms": 0.364, "formation_energy_eV_per_atom": -0.513, "structure_is_from": "the Materials Project"}], "energy_above_that_mixture_meV_per_atom": -4}, "notes_on_the_results": {"notes": ["No moments survive from a start with parallel spins."]}, "run_times": {"relaxation_and_ground_state": ["r²SCAN single point, 4 runs (11 atoms): from 8 s (196 k-points, light settings) to 15 s (196 k-points, spin-polarised, light settings) on 4 vCPUs (AMD EPYC), summing to 50 s.", "r²SCAN relaxation (11 atoms, 196 k-points, 5 steps): 8 s on 16 vCPUs (AMD EPYC).", "r²SCAN single point with band energies (11 atoms, 256 k-points, bands at 126 k-points): 8 s on 16 vCPUs (AMD EPYC).", "Together these used 7.6 vCPU-minutes."]}}